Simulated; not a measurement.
{"formula": "BaLaPt8B2", "space_group": "P6/mmm", "property": "electric field gradients and quadrupole couplings", "method": {"name": "r²SCAN", "program": "dft", "known_error": "These runs use's own PAW data, which differ from the ground state's."}, "notes": ["The gradients are for atoms at rest. Vzz is the tensor's principal value of largest size. A coupling is the size of eQVzz/h, for the isotope's tabulated quadrupole moment Q (Stone, IAEA, INDC(NDS)-0833, 2021). A site's number counts its element's sites in the structure's order.", "Spin–orbit coupling is left out, which can move the gradients at and beside Pt. In our tests it moved some heavy elements' by next to nothing, and Bi's in Bi₂Se₃ by over half."], "caution": "Some of these results are doubtful; see the notes after them.", "values": {"sites": {"Ba": {"Vzz_1e21_V_per_m2": 21.5, "asymmetry": 0.0, "isotope": "137Ba", "quadrupole_coupling_size_MHz": 122, "highest_NQR_line_MHz": 61.2}, "La": {"Vzz_1e21_V_per_m2": 19.1, "asymmetry": 0.0, "isotope": "139La", "quadrupole_coupling_size_MHz": 95.2, "highest_NQR_line_MHz": 20.4}, "Pt1": {"Vzz_1e21_V_per_m2": -18.4, "asymmetry": 0.0, "Vzz_axis": "along c"}, "Pt2": {"Vzz_1e21_V_per_m2": 21.0, "asymmetry": 0.95, "Vzz_axis": "at right angles to c"}, "B": {"Vzz_1e21_V_per_m2": -0.23, "asymmetry": 0.0, "isotope": "11B", "quadrupole_coupling_size_MHz": 0.23, "highest_NQR_line_MHz": 0.115}}}, "structure": {"cell": {"a": 5.569, "c": 7.593}, "sites": [["Ba", "1a", 0, 0, 0], ["La", "1b", 0, 0, 0.5], ["Pt", "2d", "1/3", "2/3", 0.5], ["Pt", "6i", 0.5, 0, 0.2001], ["B", "2c", "1/3", "2/3", 0]], "relaxed_in": "r²SCAN", "starting_structure": "a calculated one from the Open Quantum Materials Database"}, "ground_state": {"method": "r²SCAN", "program": "dft", "energy_above_hull_meV_per_atom": 33, "magnetic_order": "none"}, "notes_on_the_results": {"notes": ["By Löwdin's projections in the DFT code, Pt1's d orbitals hold 9.08 electrons, and dxy + dx²−y² − (dxz + dyz)/2 − dz² is +0.13, with z along the axis of Vzz; Pt2's d orbitals hold 8.91 electrons, and dxy + dx²−y² − (dxz + dyz)/2 − dz² is −0.21, with z along the axis of Vzz. These counts move charge from anions to cations, so they compare only between sites with like neighbours, and to about 0.03 electron. A positive imbalance makes Vzz more positive, but uneven p orbitals, which aren't counted, often outweigh it.", "The gradient at Pt1 and Pt2 is what is left of large parts that cancel.", "At Ba, La and B, a coarser mesh of k-points may change the gradient by up to a quarter, or by 0.04 × 10²¹ V/m² where it is small.", "We haven't compared a gradient at Pt1 and Pt2 with measurement, so the known error doesn't cover it.", "Where the asymmetry is near 1, Vzz's sign and axis say little."]}, "run_times": {"this_property": ["r²SCAN single point with electric field gradients (12 atoms, 1,296 k-points): 37 s on 4 vCPUs (Intel Xeon).", "r²SCAN single point with electric field gradients on a coarser k-mesh as a check (12 atoms, 567 k-points): 32 s on 4 vCPUs (Intel Xeon).", "r²SCAN single point (12 atoms, 567 k-points): 62 s on 4 vCPUs (Intel Xeon).", "Together these used 8.7 vCPU-minutes."]}}